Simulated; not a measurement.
{"formula": "GdAgGe", "space_group": "P-62m", "property": "orbital make-up of the electronic states", "method": {"name": "r²SCAN, with Löwdin's projections of the states", "program": "our DFT code", "known_error": "In our tests on 61 crystals, our DFT code and VASP agreed within 0.05 eV on a centre and 1 point on a share nine times in ten, but another choice of orbitals often changes a share by 10 to 60% of itself, and typically moves a centre by 0.1 eV, or by 0.3 for an early metal's d and 0.7 for a metal's p."}, "notes": ["Our DFT code projects the states on free atoms' orbitals, made orthogonal by Löwdin's method, and our own script averages over energy, so counts and shares are approximate.", "A shell's centre is the mean energy of the middle 80% of its filled states, over all its element's atoms, and its marks are the means around their 10% and 90% points. Its count includes its share of the bonds, so a formally empty shell has one too.", "r²SCAN puts Gd's filled 4f states about 3 eV too high, and its empty ones too low.", "Energies are from the Fermi level, and states are counted down to −12 eV, or −17 for Gd 5d, Ge 4s and Ge 4p. A shell may have gaps between its marks, so its centre is a mean and needn't be a level. Weight in a distant band can pull a mark far out, and the centre too.", "Densities of states are of both spins, and are converged to about 5%, except beside narrow peaks and in dips. Those at the Fermi level are averaged over about 0.1 eV, so beside a steep edge they take in its tail.", "The rest of the states lies in shells that aren't named, such as most elements' outer s, or in no orbital, as between the atoms. Most metals' empty p shells aren't projected on, so their neighbours' counts and shares take in part of that weight.", "The d shell of Gd is wide enough to take in part of the neighbours' states, so its weight in the filled states and at the Fermi level can be too high.", "These states are calculated without spin–orbit coupling, which would split Gd 4f.", "The remaining notes are on the crystal's structure and ground state.", "r²SCAN can choose the wrong magnetic order in a metal."], "caution": "The crystal's structure or ground state is in some doubt; see the notes after the results.", "values": {"filled_shells": {"Gd 5d": {"electrons_per_atom": 2.2, "centre_eV": -2.52, "lower_mark_eV": -7.4, "upper_mark_eV": -0.6}, "Gd 4f": {"electrons_per_atom": 7.0, "centre_eV": -5.5, "lower_mark_eV": -5.6, "upper_mark_eV": -5.4}, "Ag 4d": {"electrons_per_atom": 9.7, "centre_eV": -5.13, "lower_mark_eV": -5.8, "upper_mark_eV": -4.1}, "Ge 4s": {"electrons_per_atom": 1.4, "centre_eV": -8.64, "lower_mark_eV": -9.5, "upper_mark_eV": -4.3}, "Ge 4p": {"electrons_per_atom": 3.3, "centre_eV": -2.36, "lower_mark_eV": -5.4, "upper_mark_eV": -0.7}}, "states_at_the_fermi_level_per_eV_per_atom": 0.079, "mean_states_per_eV_per_atom_in_ranges_from_the_fermi_level": {"−1.5 to 0 eV": 0.53, "−0.3 to 0 eV": 0.16, "0 to 0.3 eV": 0.085, "0 to 1.5 eV": 0.66}, "shares_at_the_fermi_level_percent": {"Gd 5d": 53, "Ge 4p": 32, "Ag 4d": 6, "Gd 4f": 3, "Ge 4s": 1, "the rest": 5}, "states_at_the_fermi_level_per_eV_per_atom_of_its_element": {"Gd 5d": 0.13, "Gd 4f": 0.007, "Ag 4d": 0.014, "Ge 4s": 0.002, "Ge 4p": 0.076}}, "structure": {"cell": {"a": 7.19, "c": 4.241}, "sites": [["Gd", "3f", 0.4153, 0, 0], ["Ag", "3g", 0.7502, 0, 0.5], ["Ge", "1a", 0, 0, 0], ["Ge", "2d", "1/3", "2/3", 0.5]], "relaxed_in": "r²SCAN", "starting_structure": "a measured one from the Crystallography Open Database"}, "ground_state": {"method": "r²SCAN", "program": "our DFT code", "energy_above_hull_meV_per_atom": 0, "magnetic_order": "antiferromagnetic", "kind_of_order_is_decided_in_this_method": false}, "notes_on_the_results": {"notes": ["Within 1.5 eV of the Fermi level the density of states, per eV and atom and averaged over about 0.1 eV, is highest (4.96) at the upper end of that range. Within 1.5 eV of the Fermi level it is lowest (0.063) at +0.10 eV.", "The remaining notes are on the crystal's structure and ground state.", "Learned potentials relaxed some other structures of this formula and put them higher, and DFT didn't calculate them, so one may still be lower.", "The magnetic order is undecided, since the lowest states are too close to rank with confidence."]}, "run_times": {"this_property": ["Our DFT code, r²SCAN single point with density of states (18 atoms, 135 k-points, 864-point k-mesh for the density of states, spin-polarised): 6.1 min on 16 vCPUs (AMD EPYC)."]}}